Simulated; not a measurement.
{"formula": "Mo7Cr", "space_group": "R-3m", "property": "electric field gradients and quadrupole couplings", "method": {"name": "r²SCAN", "program": "dft", "known_error": "In our tests on 74 crystals, none a known magnet or with a U, 83 quadrupole couplings lay typically 10% from the measured ones, but small ones can be far off, and in four salts with nearly degenerate d orbitals Fe's Mössbauer splittings were mostly 1.6 to 3 times too large."}, "notes": ["The gradients are for atoms at rest. Vzz is the tensor's principal value of largest size. A coupling is the size of eQVzz/h, for the isotope's tabulated quadrupole moment Q (Stone, IAEA, INDC(NDS)-0833, 2021). A site's number counts its element's sites in the structure's order.", "The gradients are those of the magnetic state, whose order, uneven filling of the orbitals or slight distortion can give a site a gradient or an asymmetry that the structure's symmetry forbids. Where it makes a site's atoms differ, the largest is given. An NQR line leaves out the hyperfine field of that order, which would split it.", "The remaining notes are on the crystal's structure and ground state.", "r²SCAN puts the magnetic metals Cr, Fe and Co too low in energy beside many of their compounds, so one that has been made can seem unstable, most of all where that element is among its competing phases.", "r²SCAN can give a metal moments that are too large, or that the real one lacks, and can choose the wrong order."], "caution": "Some of these results are doubtful; see the notes after them.", "structure": {"cell": {"a": 8.844, "c": 10.837}, "sites": [["Mo", "6c", 0, 0, 0.125], ["Mo", "18h", 0.1665, 0.8335, 0.4582], ["Mo", "18h", 0.1661, 0.8339, 0.7083], ["Cr", "6c", 0, 0, 0.3764]], "relaxed_in": "r²SCAN", "starting_structure": "a calculated one from the Alexandria database"}, "values": {"sites": {"Mo1": {"Vzz_1e21_V_per_m2": 0.88, "asymmetry": 0.0, "isotope": "95Mo", "quadrupole_coupling_size_MHz": 0.466, "highest_NQR_line_MHz": 0.14}, "Mo2": {"Vzz_1e21_V_per_m2": 2.29, "asymmetry": 0.12, "isotope": "95Mo", "quadrupole_coupling_size_MHz": 1.22, "highest_NQR_line_MHz": 0.364}, "Mo3": {"Vzz_1e21_V_per_m2": 0.61, "asymmetry": 0.14, "isotope": "95Mo", "quadrupole_coupling_size_MHz": 0.326, "highest_NQR_line_MHz": 0.098}, "Cr": {"Vzz_1e21_V_per_m2": 0.36, "asymmetry": 0.0, "Vzz_axis": "along c (along its bonds to Cr and Mo)", "isotope": "53Cr", "quadrupole_coupling_size_MHz": 1.3, "highest_NQR_line_MHz": 0.648}}}, "ground_state": {"method": "r²SCAN", "program": "dft", "energy_above_hull_meV_per_atom": 63, "magnetic_order": "antiferromagnetic"}, "notes_on_the_results": {"notes": ["At Cr, a coarser mesh of k-points changes the gradient by 9%.", "By Löwdin's projections, Cr's d orbitals hold 5.03 electrons, and dxy + dx²−y² − (dxz + dyz)/2 − dz² is +0.01, with z along the axis of Vzz. These counts move charge from anions to cations, so they compare only between sites with like neighbours, and to about 0.03 electron. A positive imbalance makes Vzz more positive, but uneven p orbitals, which aren't counted, often outweigh it.", "At Mo1, Mo2 and Mo3, a coarser mesh of k-points may change the gradient by up to a quarter, or by 0.04 × 10²¹ V/m² where it is small."]}, "run_times": {"this_property": ["r²SCAN single point with electric field gradients, 2 runs (16 atoms, spin-polarised): 75 s (500 k-points) and 2.3 min (864 k-points) on 16 vCPUs (AMD EPYC).", "r²SCAN single point (16 atoms, 500 k-points, spin-polarised): 97 s on 16 vCPUs (AMD EPYC).", "Together these used 82 vCPU-minutes."]}}